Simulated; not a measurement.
{"formula": "Sc3AuZn2", "space_group": "P4/mmm", "property": "relaxed structure and formation energy", "method": {"name": "r²SCAN", "program": "our DFT code", "known_error": "On alloys and other crystals with few anions or none in our tests, it missed measured formation enthalpies by 0.05 eV per atom and volumes by 1.5% on average. Its competing phases and elements may have used any of our builds. Put on one zero, their energies agreed within 0.13 meV per atom in nine of ten, but about one magnetic run in fifty ended in another state."}, "notes": ["A learned potential took the relaxation's first steps, and DFT finished it. No distortion of lower symmetry was looked for, except any that an order of spins or orbitals brings, so the crystal may be unstable against one.", "The values with spin–orbit coupling rest on a further run, with no atom moved. All the others leave it out. In our tests on six compounds, our DFT code and VASP differed by 0.01 eV per atom on average in the coupling's effect on the formation energy.", "The hull is built from a list of measured and predicted phases of these elements, in the same method. Most of those were relaxed by a learned potential and then loosely by DFT, which in a few left the potential's cell as it was.", "In our tests the cohesive energies of 22 transition metals missed by 0.4 eV per atom on average, and a compound carries its elements' errors in proportion.", "The states at the Fermi level are averaged over about 0.1 eV.", "A label such as Sc1 counts that element's sites, in the structure's order.", "The formation energy is relative to hcp Sc (ferromagnetic in r²SCAN, unlike the real metal; the moments lower that metal by about 40 meV per Sc atom), fcc Au and hcp Zn."], "values": {"formation_energy_eV_per_atom": -0.566, "energy_above_hull_meV_per_atom": 4, "cohesive_energy_eV_per_atom": 3.64, "band_gap_eV": 0.0, "states_at_fermi_level_per_eV_per_atom": 0.66, "unenhanced_sommerfeld_coefficient_mJ_per_K2_per_mol_of_atoms": 1.56, "density_g_per_cm3": 6.83, "volume_Å3_per_atom": 18.75, "magnetic_order": "none", "formation_energy_with_spin_orbit_eV_per_atom": -0.579, "band_gap_with_spin_orbit_eV": 0.0, "states_at_fermi_level_with_spin_orbit_per_eV_per_atom": 0.65, "dimensions_of_bonding": 3, "is_polar": false, "nearest_neighbours_Å": {"Sc–Zn": 2.86, "Sc–Au": 2.92}, "neighbours": {"Sc1": "8 Zn at 2.86 Å and 6 Sc (2 at 3.31 and 4 at 3.35 Å)", "Sc2": "4 Au at 2.92 Å, 4 Zn at 2.92 Å and 6 Sc (1 at 3.31, 4 at 3.35 and 1 at 3.39 Å)", "Au": "8 Sc at 2.92 Å, 4 Au at 3.35 Å and 2 Zn at 3.40 Å", "Zn": "8 Sc (4 at 2.86 and 4 at 2.92 Å), 5 Zn (1 at 3.22 and 4 at 3.35 Å) and 1 Au at 3.40 Å"}, "lowest_mixture_of_other_formulas": [{"formula": "Sc6AuZn5", "space_group": "Cmmm", "share_of_atoms": 0.5, "formation_energy_eV_per_atom": -0.489, "structure_is_from": "Alexandria"}, {"formula": "Sc2AuZn", "space_group": "P4/mmm", "share_of_atoms": 0.5, "formation_energy_eV_per_atom": -0.651, "structure_is_from": "OQMD"}], "energy_above_that_mixture_meV_per_atom": 4}, "structure": {"cell": {"a": 3.353, "c": 10.008}, "sites": [["Sc", "1a", 0, 0, 0], ["Sc", "2g", 0, 0, 0.3304], ["Au", "1d", 0.5, 0.5, 0.5], ["Zn", "2h", 0.5, 0.5, 0.1607]], "relaxed_in": "r²SCAN", "before_relaxation": {"source": "a calculated one from the Alexandria database", "space_group": "P4/mmm", "cell": {"a": 3.399, "c": 9.914}, "sites": [["Sc", "1a", 0, 0, 0], ["Sc", "2g", 0, 0, 0.3304], ["Au", "1d", 0.5, 0.5, 0.5], ["Zn", "2h", 0.5, 0.5, 0.1617]]}}, "notes_on_the_results": {"notes": ["Another structure of this formula, one from Alexandria in space group P-3m1, lies 1 meV per atom above the crystal, which counts as a tie, and has nearly the same volume.", "No lower state came from starting with parallel or opposed spins."]}, "run_times": {"relaxation_and_ground_state": ["The learned potential PET-MAD, first guess at the structure, which DFT may not use (6 atoms): 28 s on 4 vCPUs (AMD EPYC).", "Our DFT code, r²SCAN single point, 18 runs: from 4 s (6 atoms, 288 k-points, light settings) to 23 s (12 atoms, 144 k-points, spin-polarised, light settings) on 4 vCPUs, summing to 4.0 min.", "Our DFT code, r²SCAN relaxation (6 atoms, 324 k-points, 5 steps): 14 s on 4 vCPUs (Intel Xeon).", "Our DFT code, r²SCAN single point with band energies (6 atoms, 392 k-points, bands at 196 k-points): 11 s on 4 vCPUs (AMD EPYC).", "Our DFT code, r²SCAN single point with density of states (6 atoms, 144 k-points, 1,152-point k-mesh for the density of states): 7 s on 4 vCPUs (AMD EPYC).", "Our DFT code, r²SCAN+SOC single point with density of states (6 atoms, 144 k-points, 1,152-point k-mesh for the density of states): 11 s on 16 vCPUs (AMD EPYC).", "Together these used 23 vCPU-minutes."]}}